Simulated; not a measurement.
{"formula": "IrPdZnAl", "space_group": "P4mm", "property": "optical response and colour of a metal", "method": {"name": "r²SCAN", "program": "dft", "known_error": "In our tests on 21 metals, its reflectance near 633 nm missed the measured one by 4 percentage points in the median, but by 19 to 28 in copper, TiN and AuAl₂, and in an earlier test by 38 in VN."}, "notes": ["The spectrum is that of independent particles, without local fields or spin–orbit coupling. The free electrons' damping isn't calculated, but taken as 0.1 eV. The transitions between bands are smeared by 0.1 eV, and their lifetimes, which would smooth peaks and dips, are left out.", "A reflectance is a flat surface's at normal incidence, and the colour is that of its mirror reflection in daylight. They and ε are means over polarisations. The film is free-standing and has that mean ε, and the sunlight is AM1.5G. The sphere is far smaller than the wavelength, and a value for a range is a mean over photon energy.", "The lowest plasmon is taken as the first energy at which ε₁ rises through zero with an ε₂ under 2, or under 5 if that zero is sharp. The strongest peak of energy loss can lie far higher. Over 8 eV ε₁ often grazes zero, so the plasmon can be many eV wide, and another zero could have counted. Its energy hasn't been tested against measurement."], "values": {"unscreened_plasma_energy_of_free_electrons_eV": 5.6, "least_unscreened_plasma_energy_over_polarisations_eV": 4.68, "polarisation_of_plasmon_and_onset": "across c", "lowest_plasmon_eV": 19.36, "interband_onset_eV": null, "reflectance_percent": {"450 nm": 43, "550 nm": 51, "633 nm": 55, "650 nm": 56}, "permittivity_at_633_nm": {"ε1": -3.0, "ε2": 17}, "interband_ε2": {"0.5 eV": 22, "0.75 eV": 17, "1 eV": 16, "1.25 eV": 18, "1.5 eV": 20, "2 eV": 16, "3 eV": 9.7, "5 eV": 6.6}, "plasmonic_quality_−ε1/ε2_at_633_nm": 0.17, "colour_CIELAB": {"L*": 77, "a*": 0, "b*": 8, "C*": 8}, "sunlight_absorbed_by_an_opaque_piece_percent": 43, "daylight_through_a_10_nm_film_percent": 30, "width_of_hyperbolic_range_eV": 0.0, "absorption_of_a_small_sphere_in_water_um2_per_um3": {"400 to 700 nm": 20, "700 to 1350 nm": 6.8}, "mean_interband_ε2_from_800_to_2500_nm": 18}, "structure": {"cell": {"a": 3.023, "c": 5.999}, "sites": [["Ir", "1a", 0, 0, 0], ["Pd", "1a", 0, 0, 0.4883], ["Zn", "1b", 0.5, 0.5, 0.7442], ["Al", "1b", 0.5, 0.5, 0.2329]], "relaxed_in": "r²SCAN", "starting_structure": "a calculated one from the Alexandria database"}, "ground_state": {"method": "r²SCAN", "program": "dft", "energy_above_hull_meV_per_atom": 76, "magnetic_order": "none"}, "notes_on_the_results": {"notes": ["The free electrons' plasma energy is 5.60 eV (6.0 across c and 4.7 along c). The plasmon is given for light polarised across c, where the crystal conducts best. That polarisation's ε₁ first rises through zero at 3.26 eV, but with an ε₂ of 9.1 that is too damped to count as a plasmon. The lowest zero that is sharp, or has little loss, is the plasmon at 19.36 eV.", "Up to 8 eV, the mean ε₂ of the transitions between bands has local peaks of 20 at 1.6 eV and 7.8 at 6.2 eV. For light polarised across c, the ε₂ of the transitions between bands is already over 1 at 0.3 eV, the lowest energy that is looked at, so no onset is given. A clear window, in which it stays under 1 just above the plasmon, is looked for only where the plasmon lies under 5 eV.", "At 633 nm, depending on the polarisation, it reflects 56% across c and 52% along c, a contrast of 4 points.", "The absorption of a small sphere of it in water has no strong, clear peak between 0.5 and 5 eV, but rises to 59 μm² per μm³ by 5 eV. The sphere's plasmon needs ε₁ near −3.5 and a small ε₂.", "From 2.19 eV to 3.26 eV, ε₁ is negative for one polarisation and positive for another, and that is the widest of several such stretches. But to count as hyperbolic it has to be larger in size than ε₂ in both, and no such range is 0.05 eV wide. Within that stretch it comes nearest at 2.64 eV, where ε is −2.2 + 12i across c and 1.8 + 9.4i along c."]}, "run_times": {"this_property": ["r²SCAN single point with independent-particle optics (4 atoms, 980 k-points, 245-point k-mesh for the optics, 54 bands, k·p interpolation between the k-points): 37 s on 4 vCPUs (AMD EPYC)."]}}